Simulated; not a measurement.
{"film": "amorphous In–Zn oxide (In:Zn = 1:1)", "defect": "one H in an oxygen vacancy", "method": "Plane-wave PAW DFT in VASP 6.6.1, with the potentials In_d, Ga_d_GW, Zn, O and H, at 450 eV, in a periodic amorphous cell of about 72 metal atoms, made self-consistent at the one k-point (¼, ¼, ¼). Each run begins with a rough one in PBEsol, which in a charged cell gives a BRMIX warning, as it starts from neutral atoms. Every run is a single point at a structure that r²SCAN relaxed in our DFT code, in a cell that a learned potential had quenched. A defect's structure is a minimum from a search about one site. It needn't be the lowest there, nor its charge the stable one. The cell has one defect for about 100 O, and a uniform background cancels any charge. Its O are matched to the perfect film's by the least movement, which also names any vacant site, and a distance from the defect is from the nearest of that site and its H. r²SCAN and LAK are meta-GGAs, and HSE06 is a screened hybrid. A shift is a core electron's binding energy, as XPS sees it, less its element's mean in the perfect cell. An initial-state shift has no hole, and is that of the depth of r²SCAN's 1s level, for the metals too. A shift with the hole comes from the cost in total energy of taking an electron from one atom's O 1s, In 3d, Ga 2p or Zn 2p shell and out of the cell, while the valence electrons relax, without spin, and the atoms and the other core electrons are held. That cost less the 1s level's depth is set against its mean over eight O, or two atoms of that metal, drawn at random from the perfect cell, and the difference is added to the initial-state shift. A defect's cell is aligned with the perfect one on the levels of the half of the atoms that lie furthest from the defect. The atoms described are any hydroxyl's O, the nearest metal to any H on metal and, where electrons are trapped, the nearby metal or pair of metals whose spheres gain most s electrons in r²SCAN. Beside an H, those must also match the metals that hold the electrons in our DFT code. If that leaves no O or no metal, the most changed one is added, which is that within 4 Å whose 1s level the defect moves most, up or down. In, Ga and Zn count as bonded to O within 2.65, 2.35 and 2.5 Å, and to H within 2.45, 2.2 and 2.25, and H to O within 1.3.", "film's_making": "The film is modelled by 7 cubic, periodic and stoichiometric cells of 162 atoms, with no surface and no hydrogen of their own. A learned potential cooled each from a melt, at 10 K/ps from 1,900 to 700 K, at no pressure. 5 more of this film's cells were dropped for beginning to crystallise. r²SCAN relaxed the cells to zero pressure, though a cube keeps a shear stress of about 1 GPa, and aged them: it put a vacancy (neutral, and +2) or a proton at each O, or a hydride beside each metal atom, relaxed, undid that and relaxed again, and kept any form that was over 0.04 eV lower with no O–O or metal–metal bond. A wider search can still find lower ones. A sputtered or ALD film isn't made so, and its structure may differ.", "known_errors": "An initial-state shift can have the wrong sign beside a defect: in our first 450 or so defects, r²SCAN's hole added 0.4 to 1.0 eV at a hydroxyl, and took 0.3 to 1.0 eV from a metal with trapped electrons, 0.2 ± 0.1 from a hydride's metal and 0.1 ± 0.2 from an O beside a vacancy. Beside a charged defect that was alone, with no free carriers, the shifts would be roughly 0.2 eV higher for each positive charge and lower for each negative one, which can be 100% of them, and that isn't added. The few drawn atoms leave the zero of the shifts with a hole unsure by about 0.04 eV, or 8% of a shift of 0.5 eV. In five defects' cells, a cutoff of 600 eV or four k-points moved r²SCAN's shifts by at most 0.01 eV, or 2% of their mean size. Between gases, such shifts were within about 5% of those of PySCF with all electrons, though each metal had only two or three gases. No larger cell was tried, and no second code has repeated a film.", "lab_check": "Against hydroxyls' measured O 1s shifts in eight crystalline hydroxides and oxyhydroxides, r²SCAN's were 14% (0.16 eV) off on average, mostly too small, which passes our bar of 25%. LAK's and HSE06's were 12% off. In amorphous InGaZnO₄, ZnGa₂O₄ and ZnAl₂O₄, seven separations of O 1s from a metal's line, less the same in that metal's own oxide, were 92% (0.23 eV) off in r²SCAN, which misses that bar, though the sources themselves scatter by 0.1 to 0.3 eV. The shifts of metal–metal bonds in GaSe and InSe had the right sign and were 33% too small, but are too few for a test. No shift at a vacancy or a hydride was checked.", "series": "XPS shifts: single H atoms in oxygen vacancies in amorphous In–Zn oxide (In:Zn = 1:1)", "cell": {"name": "cell 7, site 151", "atoms_with_no_defect": "In36 Zn36 O90", "side_Å": 12.81, "film's_density_g/cm³": 6.32}, "charge": "−1", "hydrogen_is": "H on metal", "metals_about_the_vacant_site_in_the_perfect_film": "InZn3", "atoms_within_4_Å_of_the_defect_or_described_below,_by_their_numbers_in_this_cell,_xyz_in_Å": "the vacant site: -0.91 -2.44 2.49; H 161: 0.00 0.00 0.00; Zn 59: 0.06 1.46 0.48; O 105: -0.77 -2.06 0.63; In 23: 0.99 -1.10 1.22; In 15: -2.12 -1.13 3.28; Zn 51: -0.76 -3.40 4.30; In 31: -1.67 -4.12 1.03; O 84: -2.23 0.31 -1.20; O 74: -1.23 -4.98 2.92; O 76: 2.63 -0.23 0.14; O 104: 0.28 2.23 -1.52; Zn 46: -2.44 -1.20 0.07; O 122: -0.68 -1.59 5.11; Zn 47: -0.13 -2.70 -1.19; O 142: -1.58 2.41 0.83; O 92: 1.07 -3.97 4.19; O 148: 1.45 2.60 1.00; O 143: 1.19 0.03 2.91; Zn 41: 2.50 -0.84 -1.73; O 158: 0.05 -4.35 -0.10; O 137: -3.24 -3.07 0.14; In 26: -1.90 2.46 -1.35; O 155: -3.47 -0.41 1.58; Zn 62: 2.17 -3.86 2.58; Zn 68: 0.66 -0.28 4.63; O 101: 2.33 -2.71 1.13; Zn 61: 3.12 1.71 0.36; In 13: 0.25 1.34 -3.40; O 136: -3.87 -1.42 4.44; O 83: -4.07 -4.36 2.72; O 150: 1.74 -2.63 -1.98; Zn 67: -3.03 1.54 1.79; O 107: -0.87 -2.38 -2.89; O 138: -1.54 -4.81 5.51; O 90: 2.11 0.21 -3.31; O 159: -2.40 1.04 3.68", "about_this_form": ["A wider search in r²SCAN has since found a lower form at this site and charge.", "In r²SCAN this form's highest filled level lies over the conduction edge or within 0.3 eV of it, so in a larger cell the band may take its electrons.", "Its H is bonded as at charge +1, and metals nearby trap the two further electrons. Except in Ga-rich films with no In, such forms nearly always lie over their site's form at +1 in HSE06, even with the Fermi level at the conduction edge."], "atoms": [{"line": "O 1s of atom 74", "is": "the most changed O within 4 Å", "neighbours_(and_how_many_O_each_metal_has)": "In at 2.12 Å (5 O), In at 2.14 Å (5 O), Zn at 2.15 Å (4 O), In at 2.19 Å (5 O)", "from_the_defect_Å": 2.6, "in_the_perfect_film": "In at 2.05 Å (5 O), In at 2.09 Å (5 O), In at 2.21 Å (6 O)", "moved_from_there_Å": 0.53, "initial-state_shift_in_r²SCAN_eV": 0.57, "of_which_the_change_from_the_perfect_film_eV": 0.63, "shift_with_the_hole_eV": {"r²SCAN": 0.31, "LAK": 0.27, "HSE06": 0.32}}, {"line": "Zn 2p of atom 59", "is": "the nearest metal to an H on metal", "neighbours": "O at 1.87, 1.93 and 2.15 Å; H at 1.54 Å; nearest metal Zn at 2.83 Å", "from_the_defect_Å": 1.54, "in_the_perfect_film": "O at 1.95, 1.99, 2.01 and 2.10 Å; nearest metal In at 2.92 Å", "moved_from_there_Å": 0.32, "initial-state_shift_in_r²SCAN_eV": 0.6, "of_which_the_change_from_the_perfect_film_eV": 0.45, "shift_with_the_hole_eV": {"r²SCAN": 0.17, "LAK": 0.1, "HSE06": 0.12}}, {"line": "In 3d of atom 15", "is": "a metal with a share of the trapped electrons", "neighbours": "O at 2.12, 2.22, 2.29 and 2.38 Å; nearest metal Zn at 2.84 Å", "from_the_defect_Å": 1.95, "in_the_perfect_film": "O at 2.09, 2.10, 2.13, 2.21 and 2.21 Å; nearest metal Zn at 2.99 Å", "moved_from_there_Å": 0.27, "s_electrons_gained_in_r²SCAN": 0.19, "initial-state_shift_in_r²SCAN_eV": 0.28, "of_which_the_change_from_the_perfect_film_eV": -0.09, "shift_with_the_hole_eV": {"r²SCAN": -0.63, "LAK": -0.65, "HSE06": -0.74}}], "other_atoms_within_4_Å": {"columns": "the atom (and its neighbours), its distance from the defect in Å, its initial-state shift in r²SCAN, and the change in that from the perfect film, in eV", "rows": ["O 105 (In2Zn2, was InZn3) 1.90 0.02 -0.32", "In 23 (4 O and 1 H, was 5 O) 1.92 0.07 0.12", "Zn 51 (4 O) 2.05 0.50 0.24", "In 31 (5 O, was 6 O) 2.35 -0.02 0.35", "O 84 (InZn2) 2.55 -0.30 0.20", "O 76 (In2Zn2) 2.64 -0.07 0.19", "O 104 (In2Zn2) 2.71 0.05 -0.08", "Zn 46 (4 O) 2.72 0.07 0.06", "O 122 (In2Zn2) 2.76 0.23 0.01", "Zn 47 (4 O) 2.95 0.26 0.20", "O 142 (In2Zn2) 3.00 0.04 0.25", "O 92 (In2Zn2) 3.03 0.24 0.11", "O 148 (InZn3) 3.14 -0.30 0.00", "O 143 (InZn2) 3.14 0.23 0.26", "Zn 41 (4 O) 3.16 0.19 0.19", "O 158 (InZn3, was InZn2) 3.36 -0.62 -0.26", "O 137 (In2Zn) 3.37 -0.49 0.15", "In 26 (5 O) 3.39 0.17 0.19", "O 155 (In2Zn2) 3.39 0.31 -0.11", "Zn 62 (4 O) 3.39 0.18 0.02", "Zn 68 (3 O, was 4 O) 3.42 0.81 0.50", "O 101 (In2Zn2) 3.53 0.29 -0.03", "Zn 61 (4 O) 3.57 -0.06 0.08", "In 13 (5 O) 3.67 0.24 0.09", "O 136 (In2Zn2) 3.69 0.18 -0.15", "O 83 (In2Zn, was In3Zn) 3.70 0.04 -0.16", "O 150 (Zn4) 3.73 0.02 0.09", "Zn 67 (4 O) 3.84 -0.06 0.03", "O 107 (InZn2) 3.85 -0.41 0.07", "O 138 (InZn3) 3.88 0.21 -0.19", "O 90 (In3Zn) 3.93 0.67 0.19", "O 159 (In3Zn) 3.97 0.23 -0.12"]}, "initial-state_shifts_in_r²SCAN_of_the_cell's_89_O": {"mean_change_from_the_perfect_film_of_the_21_within_4_Å_eV": 0.03, "greatest_eV": {"here": 0.67, "at_the_same_sites_in_the_perfect_film": 0.75}, "number_over_+0.8_eV": {"here": 0, "at_the_same_sites_in_the_perfect_film": 0}}, "rough_addition_to_the_shifts_beside_the_defect_if_it_were_alone,_with_no_background_or_free_carriers,_as_a_point_charge_in_the_film's_calculated_static_permittivity_eV": -0.18, "mean_seconds_for_one_hole_on_16_vCPUs,_with_the_last_two_starting_from_r²SCAN's_orbitals": {"the start in PBEsol": 215, "r²SCAN": 445, "LAK": 542, "HSE06": 2107}, "run_times": ["r²SCAN ground state, with core levels and field gradients, in VASP, 2 runs (162 atoms): 620 to 746 s each on 16 vCPUs (AMD EPYC, Intel Xeon).", "single points with a core hole in r²SCAN, then LAK, then HSE06, in VASP, 3 runs (162 atoms): 2,918 to 3,930 s each on 16 vCPUs (AMD EPYC, Intel Xeon).", "LAK ground state, with core levels and field gradients, in VASP (162 atoms): 687 s on 16 vCPUs (Intel Xeon).", "HSE06 ground state, with core levels and field gradients, in VASP (162 atoms): 2,276 s on 16 vCPUs (Intel Xeon)."]}